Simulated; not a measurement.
{"material": "amorphous SiO₂/largely crystalline HfO₂ with an oxide layer of 75% Pb and 25% Sc", "family": "dipole layers between amorphous silica and largely crystalline hafnia", "design": {"dopant": "Sc", "codopant": "Pb", "share": 75}, "added_cations_1e14_per_cm2": {"Pb": 5.44, "Sc": 1.81}, "method": "Learned potentials made this structure. NEP89 quenched the two films, and PET-MAD relaxed them, and then, with every mass set to 25 u, melted the middle of the stack at 5000 K, held it at 3200 K for 4.5 ps, cooled it to 1400 K in 9 ps and then to 100 K, and relaxed it. r²SCAN at 500 eV (PAW, Γ point, dipole correction) then relaxed it for up to 12 steps, towards 0.12 eV/Å. Atoms tagged 0 stayed where the potentials put them, and those tagged 2 moved as one body. The undoped stacks' and crystalline oxides' values were calculated beforehand in the DFT code, with the same PAW files. A threshold shift is the vacuum step of a blank, which is the same stack with a layer of HfO₂, less this stack's.", "check_against_measurements": "This method missed its check: for six elements, differences between mean shifts were 0.32 V off, where 0.25 was allowed and predicting no change gives 0.44. That supports a large change's direction, and not its size. The other quantities are unchecked. No measured shift was compared for Pb. Measured with Sc alone, in other stacks: −0.05 V for a whole film of its oxide, with fixed charge taken out (Adachi et al., ECS Transactions 11(4), 157, 2007).", "limits": "There is no silicon channel, gate metal or fixed charge, and the layer was put at the interface by hand. The potentials have no explicit long-range electrostatics. PET-MAD's energies favour large dipoles more than r²SCAN's do, so it probably exaggerates differences between layers. The slab's free faces can set its gap. The melt's height is fixed by an assumed volume for each oxide, which the added thickness mostly repeats.", "note": "This is one small glass. Its step scatters from glass to glass by 0.6 to 1.2 V, depending on the layer, so only the mean of many is a prediction. A state's shares are as the DFT code divides it among the atoms, and another division would give other shares.", "zero_of_the_shifts": "The blank only adds HfO₂ to HfO₂, which should shift nothing, yet its vacuum step lies 0.26 ± 0.05 V from that of the stack with no layer, for an unknown cause. So the zero of these shifts is unsure by about that much, and those from the blank were mostly more negative than the measured ones.", "threshold_shift_of_all_cells_V": {"mean": -0.781, "standard_error": 0.069, "cells": 127, "mean_from_the_stack_with_no_layer": -0.507}, "r2SCAN": {"vacuum_step_hafnia_less_silica_eV": -1.007, "slab_gap_eV": 3.248, "highest_filled_state_shares": {"O": 0.77, "Si": 0.01, "Hf": 0.04, "Sc": 0.0, "Pb": 0.18}, "lowest_empty_state_shares": {"O": 0.4, "Si": 0.01, "Hf": 0.08, "Sc": 0.02, "Pb": 0.5}, "threshold_shift_V": -0.019, "largest_force_left_eV_per_angstrom": 0.417, "dopants": {"Pb": {"effective_coordination_number": 3.46, "oxygen_bond_angstrom": 2.372, "share_of_its_oxygens_on_Si": 0.38, "share_of_its_oxygens_on_Hf": 0.5}, "Sc": {"effective_coordination_number": 4.74, "oxygen_bond_angstrom": 2.074, "share_of_its_oxygens_on_Si": 0.44, "share_of_its_oxygens_on_Hf": 0.33}}, "Si_O_Si_bridges": 45, "oxygens_on_one_Si": 6, "O_O_bonds": 0}, "structure_from_the_learned_potentials": {"cell_angstrom": [10.5, 10.5, 29.0], "elements": "O Si O Si O O O O O O Si O Si O O O O Si O Si O O O Si O O Si O O O O Si Si Si O O Si O Si O O O O O O O Si Si Si O Si O Si Si O Si O O O O Si O Si Si O O O O O O Si O O Hf O O O O O O O Hf O O Hf O O Hf Hf Hf Hf O O O O O Hf O O O O O Hf O Hf Hf Hf O Hf O Hf Hf O O O Hf O Hf Hf O O O O Hf O O O O O O Hf O O Hf O O Hf O O Hf Hf O O O O O Sc Pb Pb Pb Pb O O O Pb O Pb O O O Sc", "tags": "10001100010110110101101110011001111100011100111000100111100001000000010011211212221112221112221121211221212112211211211221221222211222112112221111111111111111111", "positions_angstrom": [[2.463, 3.017, 12.678], [8.499, 0.38, 6.237], [6.005, 5.307, 7.83], [9.253, 5.872, 6.772], [7.141, 2.564, 11.798], [7.026, 3.984, 9.71], [2.183, 1.842, 8.018], [8.112, 10.235, 7.68], [0.698, 2.908, 6.098], [6.205, 8.886, 8.921], [9.8, 2.844, 6.945], [9.832, 6.326, 10.554], [0.981, 1.784, 9.116], [5.594, 0.103, 7.211], [2.743, 7.363, 12.042], [8.674, 0.535, 11.083], [1.512, 9.627, 7.687], [5.895, 7.814, 10.084], [10.091, 1.973, 8.281], [8.924, 7.311, 9.63], [4.403, 3.97, 9.575], [7.318, 10.379, 5.225], [6.584, 0.912, 9.646], [4.384, 5.16, 10.693], [6.195, 0.308, 12.295], [7.854, 5.862, 5.94], [1.434, 7.113, 5.923], [0.109, 9.664, 12.075], [2.794, 8.527, 9.655], [1.994, 0.681, 5.658], [9.397, 4.352, 7.311], [1.401, 9.955, 12.986], [9.943, 10.119, 10.681], [1.812, 3.813, 11.433], [10.211, 6.438, 13.28], [2.804, 9.934, 12.025], [5.011, 2.874, 6.022], [5.503, 6.865, 5.722], [4.252, 7.87, 5.73], [7.405, 7.198, 10.294], [1.406, 8.757, 14.071], [0.64, 0.456, 9.967], [9.069, 6.907, 8.036], [4.816, 9.271, 5.014], [9.474, 8.83, 9.822], [4.878, 6.513, 9.94], [7.032, 4.104, 11.341], [2.5, 8.381, 8.078], [2.096, 2.129, 6.414], [8.59, 2.023, 6.215], [3.341, 8.563, 11.204], [5.71, 4.23, 5.441], [5.738, 3.947, 8.706], [9.754, 5.583, 12.006], [8.254, 4.9, 12.052], [7.125, 1.024, 11.215], [0.368, 4.347, 12.008], [1.685, 7.072, 7.542], [0.053, 6.23, 5.804], [9.991, 10.393, 5.931], [1.025, 9.971, 6.156], [5.57, 4.76, 11.779], [6.66, 10.376, 8.393], [6.28, 5.552, 6.228], [3.852, 8.416, 7.197], [5.303, 1.534, 5.14], [3.381, 3.003, 5.988], [5.571, 2.79, 7.567], [1.128, 8.597, 5.328], [2.838, 5.039, 11.141], [5.718, 0.02, 5.588], [2.946, 6.941, 5.237], [3.815, 7.54, 17.973], [8.067, 9.568, 18.322], [6.401, 9.23, 22.166], [3.459, 7.263, 14.951], [1.348, 7.749, 19.84], [6.399, 3.983, 22.167], [1.097, 0.075, 20.306], [8.152, 3.657, 23.978], [8.151, 8.909, 23.979], [4.649, 5.098, 22.461], [1.161, 5.248, 20.347], [2.901, 10.19, 18.466], [9.849, 1.499, 19.826], [9.9, 9.231, 22.163], [1.158, 1.215, 23.926], [8.15, 10.346, 22.453], [1.152, 3.897, 18.669], [2.862, 1.313, 19.77], [8.213, 4.12, 18.296], [9.903, 1.257, 21.972], [4.652, 1.215, 23.925], [2.898, 3.984, 22.168], [4.981, 8.623, 11.182], [6.641, 8.122, 18.75], [4.652, 10.345, 22.454], [4.613, 2.45, 19.427], [1.148, 3.655, 23.986], [1.417, 2.945, 10.146], [10.075, 5.371, 18.265], [6.4, 6.508, 21.976], [2.9, 7.761, 23.558], [8.195, 5.602, 20.226], [2.9, 2.508, 23.553], [4.582, 2.934, 17.337], [9.901, 2.511, 23.554], [6.552, 5.385, 18.236], [0.919, 9.275, 18.588], [1.146, 8.908, 23.98], [1.15, 5.096, 22.46], [10.079, 6.572, 19.876], [4.604, 0.11, 20.387], [2.903, 1.261, 21.966], [8.135, 0.128, 20.228], [3.046, 6.54, 19.793], [4.646, 3.655, 23.982], [6.252, 6.48, 19.878], [4.752, 9.174, 18.883], [9.904, 3.98, 22.167], [8.143, 1.218, 23.923], [1.188, 2.557, 20.135], [1.156, 6.468, 23.93], [1.149, 10.347, 22.452], [6.673, 2.682, 17.816], [2.905, 6.511, 21.973], [2.899, 9.236, 22.171], [9.9, 6.507, 21.976], [8.152, 6.467, 23.931], [1.298, 8.364, 16.882], [6.402, 1.554, 19.801], [6.399, 1.258, 21.967], [4.652, 8.905, 23.979], [6.401, 7.759, 23.558], [4.641, 5.306, 20.328], [8.1, 2.71, 19.961], [9.901, 7.763, 23.555], [2.58, 2.539, 17.919], [2.579, 5.266, 18.268], [6.398, 2.51, 23.551], [8.152, 5.097, 22.458], [4.651, 6.464, 23.935], [4.618, 7.858, 20.346], [1.432, 5.503, 15.401], [4.888, 1.65, 15.892], [9.517, 8.148, 18.78], [3.084, 6.112, 16.496], [6.441, 5.916, 16.062], [7.205, 1.369, 15.792], [4.341, 1.213, 13.23], [9.97, 6.458, 15.928], [8.27, 4.604, 16.318], [9.939, 2.853, 18.212], [9.922, 0.158, 18.292], [2.92, 9.302, 15.731], [6.196, 0.116, 18.404], [0.92, 2.896, 14.277], [1.496, 0.794, 13.854], [4.545, 4.647, 16.325], [7.857, 9.88, 16.439], [1.862, 6.859, 13.706]]}, "structure_after_r2SCAN": {"cell_angstrom": [10.5, 10.5, 29.0], "elements": "O Si O Si O O O O O O Si O Si O O O O Si O Si O O O Si O O Si O O O O Si Si Si O O Si O Si O O O O O O O Si Si Si O Si O Si Si O Si O O O O Si O Si Si O O O O O O Si O O Hf O O O O O O O Hf O O Hf O O Hf Hf Hf Hf O O O O O Hf O O O O O Hf O Hf Hf Hf O Hf O Hf Hf O O O Hf O Hf Hf O O O O Hf O O O O O O Hf O O Hf O O Hf O O Hf Hf O O O O O Sc Pb Pb Pb Pb O O O Pb O Pb O O O Sc", "tags": "10001100010110110101101110011001111100011100111000100111100001000000010011211212221112221112221121211221212112211211211221221222211222112112221111111111111111111", "positions_angstrom": [[2.089, 2.385, 12.45], [8.499, 0.38, 6.237], [6.005, 5.307, 7.83], [9.253, 5.872, 6.772], [7.164, 2.44, 11.797], [7.035, 3.879, 9.685], [2.183, 1.842, 8.018], [8.112, 10.235, 7.68], [0.698, 2.908, 6.098], [6.281, 8.804, 8.795], [9.8, 2.844, 6.945], [9.914, 6.245, 10.463], [0.98, 1.782, 9.096], [5.594, 0.103, 7.211], [3.191, 7.011, 11.774], [8.785, 0.453, 11.146], [1.512, 9.627, 7.687], [6.023, 7.775, 10.011], [10.091, 1.973, 8.281], [9.032, 7.316, 9.62], [4.414, 4.03, 9.609], [7.318, 10.379, 5.225], [6.608, 0.767, 9.75], [4.435, 5.143, 10.825], [6.44, 0.115, 12.479], [7.854, 5.862, 5.94], [1.434, 7.113, 5.923], [0.267, 9.639, 12.161], [2.846, 8.49, 9.632], [1.994, 0.681, 5.658], [9.397, 4.352, 7.311], [1.632, 9.57, 13.042], [10.087, 10.079, 10.76], [1.788, 3.544, 11.423], [10.246, 6.352, 13.148], [2.955, 9.662, 12.015], [5.011, 2.874, 6.022], [5.503, 6.865, 5.722], [4.252, 7.87, 5.73], [7.539, 7.243, 10.307], [1.713, 8.113, 13.736], [0.713, 0.489, 10.017], [9.069, 6.907, 8.036], [4.816, 9.271, 5.014], [9.669, 8.793, 9.859], [5.046, 6.436, 9.999], [7.072, 3.966, 11.312], [2.5, 8.381, 8.078], [2.096, 2.129, 6.414], [8.59, 2.023, 6.215], [3.536, 8.417, 11.112], [5.71, 4.23, 5.441], [5.738, 3.947, 8.706], [9.792, 5.479, 11.886], [8.332, 4.757, 11.954], [7.214, 0.869, 11.307], [0.476, 4.348, 11.946], [1.685, 7.072, 7.542], [0.053, 6.23, 5.804], [9.991, 10.393, 5.931], [1.025, 9.971, 6.156], [5.667, 4.664, 11.823], [6.66, 10.376, 8.393], [6.28, 5.552, 6.228], [3.852, 8.416, 7.197], [5.303, 1.534, 5.14], [3.381, 3.003, 5.988], [5.571, 2.79, 7.567], [1.128, 8.597, 5.328], [2.986, 4.665, 11.5], [5.718, 0.02, 5.588], [2.946, 6.941, 5.237], [3.758, 5.982, 17.402], [8.028, 7.966, 17.716], [6.367, 7.633, 21.568], [3.511, 6.053, 14.453], [1.308, 6.131, 19.21], [6.364, 2.386, 21.57], [1.047, -1.521, 19.724], [8.117, 2.06, 23.381], [8.117, 7.312, 23.381], [4.615, 3.501, 21.863], [1.151, 3.652, 19.737], [2.852, 8.603, 17.93], [9.818, -0.099, 19.241], [9.865, 7.634, 21.565], [1.123, -0.382, 23.328], [8.115, 8.749, 21.855], [1.11, 2.313, 18.094], [2.843, -0.244, 19.197], [8.195, 2.458, 17.666], [9.869, -0.34, 21.374], [4.617, -0.382, 23.328], [2.863, 2.388, 21.57], [5.148, 8.663, 11.064], [6.616, 6.523, 18.203], [4.617, 8.748, 21.856], [4.57, 0.891, 18.95], [1.114, 2.058, 23.388], [1.375, 3.063, 9.974], [10.003, 3.746, 17.686], [6.366, 4.911, 21.378], [2.865, 6.164, 22.96], [8.147, 4.015, 19.66], [2.865, 0.911, 22.955], [4.57, 1.528, 16.879], [9.866, 0.914, 22.956], [6.573, 3.804, 17.586], [0.881, 7.709, 18.053], [1.111, 7.311, 23.382], [1.116, 3.499, 21.863], [10.026, 4.948, 19.269], [4.593, -1.486, 19.792], [2.868, -0.336, 21.368], [8.09, -1.474, 19.633], [3.005, 4.934, 19.178], [4.612, 2.058, 23.384], [6.229, 4.848, 19.268], [4.75, 7.564, 18.345], [9.869, 2.383, 21.569], [8.109, -0.379, 23.325], [1.153, 0.965, 19.56], [1.122, 4.871, 23.332], [1.114, 8.75, 21.855], [6.567, 1.078, 17.347], [2.87, 4.914, 21.376], [2.864, 7.639, 21.573], [9.865, 4.91, 21.378], [8.118, 4.87, 23.334], [1.251, 6.95, 16.23], [6.373, -0.052, 19.204], [6.364, -0.339, 21.369], [4.617, 7.308, 23.381], [6.367, 6.162, 22.96], [4.601, 3.69, 19.686], [8.095, 1.103, 19.363], [9.866, 6.166, 22.957], [2.602, 0.992, 17.397], [2.51, 3.717, 17.572], [6.364, 0.913, 22.953], [8.118, 3.5, 21.861], [4.616, 4.868, 23.338], [4.58, 6.231, 19.772], [1.421, 4.362, 14.717], [4.821, 0.289, 15.363], [9.488, 6.548, 18.19], [3.106, 4.685, 15.861], [6.611, 4.207, 15.355], [7.227, -0.197, 15.112], [4.33, 1.062, 13.216], [10.113, 5.658, 15.418], [8.102, 2.616, 15.691], [9.947, 1.228, 17.608], [9.875, -1.443, 17.716], [3.231, 8.082, 15.413], [6.166, -1.489, 17.785], [0.581, 2.19, 14.063], [1.865, 0.242, 14.11], [4.518, 3.148, 15.672], [7.883, 8.245, 15.828], [2.041, 6.131, 13.172]]}, "run_times": ["melt and quench of 2 cells with the learned potential PET-MAD, 64 runs (161 atoms): 2,574 to 8,389 s each on 4 vCPUs (AMD EPYC, Intel Xeon).", "r²SCAN relaxation, 128 runs (161 atoms): 114 to 1,259 s each on 16 vCPUs (AMD EPYC, Intel Xeon).", "HSE06 single point, 4 runs (161 atoms): 429 to 962 s each on 16 vCPUs (AMD EPYC, Intel Xeon)."]}